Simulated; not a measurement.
{"formula": "Rb2SrZn2S4", "space_group": "C2/m", "property": "refractive index and optical absorption", "method": {"name": "r²SCAN+rVV10 by independent particles, moved to HSE06's gap, without excitons, local fields, phonons or spin–orbit coupling", "program": "dft", "known_error": "In our tests on 54 crystals with direct gaps over 1.2 eV, it missed the refractive index measured below the gap by 3% on average, while Abbe numbers were about a quarter too high, and absorption near the edge was often only half the measured."}, "notes": ["The onsets share the error of HSE06's gap. In our tests on 150 semiconductors to which it gave 1 to 4 eV, HSE06 missed the measured gap by 0.3 eV on average, and was up to about 1 eV too narrow in ionic ones.", "The remaining notes are on the crystal's structure and ground state.", "The gap in r²SCAN+rVV10 is typically 20 to 30% too narrow, by our tests."], "structure": {"cell": {"a": 15.666, "b": 4.047, "c": 7.878, "beta": 110.77}, "sites": [["Rb", "4i", 0.1268, 0, 0.5431], ["Sr", "2a", 0, 0, 0], ["Zn", "4i", 0.3274, 0, 0.0293], ["S", "4i", 0.2086, 0, 0.1576], ["S", "4i", 0.4705, 0, 0.2397]], "relaxed_in": "r²SCAN+rVV10", "starting_structure": "a calculated one from the Alexandria database"}, "values": {"refractive_index_at_long_wavelengths": 2.05, "electronic_permittivity": 4.21, "refractive_index_at_589_nm": 2.12, "refractive_index_at_589_nm_by_polarisation": {"along c": 2.09, "along b": 2.14, "perpendicular to the bc plane": 2.15}, "birefringence_at_long_wavelengths": 0.05, "birefringence_at_589_nm": 0.055, "abbe_number": 19, "onset_of_direct_absorption_at_1_per_μm_eV": 3.51, "onset_above_band_gap_eV": 0.22, "onset_of_direct_absorption_at_10_per_μm_eV": 4.54, "direct_absorption_at_589_nm_per_μm": 0, "efficiency_of_an_ideal_solar_cell_0.5_μm_thick_by_direct_absorption_percent": 1.3}, "ground_state": {"method": "r²SCAN+rVV10", "program": "dft", "energy_above_hull_meV_per_atom": 22, "magnetic_order": "none"}, "notes_on_the_results": {"notes": ["Every transition is moved up by 0.65 eV, which makes the least direct gap 3.34 eV, as in HSE06. The band gap in HSE06 is 3.29 eV, and without phonons nothing is absorbed between the two.", "The transition across r²SCAN+rVV10's least direct gap, at Γ, is allowed: its Kane energy 2|p|²/m is 1.06 eV, as a mean over polarisations.", "Some polarisation reaches 1 per μm at 3.38 eV, and at 3.77 eV all of them do, a spread of 0.39 eV. The first polarisation lies along b and the last nearly perpendicular to the bc plane, 90° apart.", "Up to 10 eV, the mean ε₂, smoothed by 0.1 eV, has a peak of 7.2 at 6.7 eV."]}, "run_times": {"this_property": ["HSE06 single point with band energies (9 atoms, 48 k-points, bands at 3 k-points): 9 s on 16 vCPUs (AMD EPYC).", "r²SCAN+rVV10 single point with independent-particle optics (9 atoms, 80 k-points, 86 bands, k·p interpolation between the k-points): 80 s on 4 vCPUs (Intel Xeon).", "r²SCAN+rVV10 single point with independent-particle optics (9 atoms, 80 k-points, 1 k-point for the optics, 24 empty bands): 48 s on 4 vCPUs (Intel Xeon).", "Together these used 11 vCPU-minutes."]}}